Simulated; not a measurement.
{"formula": "TlAgMnCl5", "space_group": "P-1", "property": "orbital make-up of the electronic states", "method": {"name": "r²SCAN+U+rVV10 (U = 1.7 eV on Mn), with Löwdin's projections of the states", "program": "our DFT code", "known_error": "In our tests on eleven compounds of Cr to Ni, VASP's U, which acts on other orbitals than our DFT code's, gave the d states 1 to 9 points more of the valence edge, in one made the lowest empty state another band's, and moved the d states' centre up by up to 0.4 eV and the anion's p down by up to 0.6 in the five where those were compared, while another choice of orbitals often changes a share by 10 to 60% of itself."}, "notes": ["Our DFT code projects the states on free atoms' orbitals, made orthogonal by Löwdin's method, and our own script averages over energy, so counts and shares are approximate.", "A shell's centre is the mean energy of the middle 80% of its filled states, over all its element's atoms, and its marks are the means around their 10% and 90% points. Its count includes its share of the bonds, so a formally empty shell has one too.", "Energies are from the valence-band top, and states are counted down to −12 eV, or −17 for Tl 6s, Tl 6p and Cl 3p. A shell may have gaps between its marks, so its centre is a mean and needn't be a level. Weight in a distant band can pull a mark far out, and the centre too.", "The U lowers the filled states of the shell that it acts on and raises the empty ones, so these figures depend on its size.", "The shares of the highest filled and the lowest empty state are means over any states that are degenerate with them. Those within 0.3 eV can differ, since a flatter band nearby can outweigh that state.", "The rest of the states lies in shells that aren't named, such as most elements' outer s, or in no orbital, as between the atoms. Most metals' empty p shells aren't projected on, so their neighbours' counts and shares take in part of that weight.", "These states are calculated without spin–orbit coupling, which would split Tl 6p.", "The remaining notes are on the crystal's structure and ground state.", "In our tests on five chlorides and bromides, the gap in r²SCAN with a U was up to 1.5 eV too narrow.", "r²SCAN+U+rVV10 can choose the wrong magnetic order, or give one to a crystal that really has none."], "caution": "The crystal's structure or ground state is in some doubt; see the notes after the results.", "structure": {"cell": {"a": 6.976, "b": 7.419, "c": 9.111, "alpha": 101.29, "beta": 103.22, "gamma": 115.1}, "sites": [["Tl", "2i", 0.2148, 0.5854, 0.8186], ["Ag", "1a", 0, 0, 0], ["Ag", "1h", 0.5, 0.5, 0.5], ["Mn", "2i", 0.4888, 0.1552, 0.678], ["Cl", "2i", 0.1696, 0.8226, 0.1464], ["Cl", "2i", 0.1871, 0.2009, 0.5105], ["Cl", "2i", 0.3069, 0.0877, 0.8773], ["Cl", "2i", 0.3086, 0.7754, 0.5265], ["Cl", "2i", 0.3133, 0.4423, 0.2071]], "relaxed_in": "r²SCAN+U+rVV10 (U = 1.7 eV on Mn)", "starting_structure": "a calculated one from the Alexandria database"}, "values": {"filled_shells": {"Tl 6s": {"electrons_per_atom": 2.0, "centre_eV": -3.44, "lower_mark_eV": -5.0, "upper_mark_eV": -1.0}, "Tl 6p": {"electrons_per_atom": 0.7, "centre_eV": null, "lower_mark_eV": null, "upper_mark_eV": -1.6}, "Ag 4d": {"electrons_per_atom": 9.6, "centre_eV": -3.23, "lower_mark_eV": -4.9, "upper_mark_eV": -1.3}, "Mn 3d": {"electrons_per_atom": 5.2, "centre_eV": -3.24, "lower_mark_eV": -4.6, "upper_mark_eV": -1.0}, "Cl 3p": {"electrons_per_atom": 5.5, "centre_eV": -2.57, "lower_mark_eV": -4.7, "upper_mark_eV": -1.0}}, "shares_within_0.3_eV_of_the_valence_band_top_percent": {"Cl 3p": 65, "Ag 4d": 22, "Mn 3d": 9, "the rest": 2}, "shares_within_0.3_eV_of_the_conduction_band_bottom_percent": {"Cl 3p": 57, "Ag 4d": 26, "Mn 3d": 13, "Tl 6p": 1, "the rest": 3}, "shares_of_the_highest_filled_state_percent": {"Cl 3p": 69, "Ag 4d": 25, "Mn 3d": 4, "the rest": 3}, "shares_of_the_lowest_empty_state_percent": {"Cl 3p": 58, "Ag 4d": 26, "Mn 3d": 12, "Tl 6p": 1, "the rest": 4}}, "ground_state": {"method": "r²SCAN+U+rVV10", "program": "our DFT code", "energy_above_hull_meV_per_atom": 49, "magnetic_order": "antiferromagnetic", "kind_of_order_is_decided_in_this_method": false}, "notes_on_the_results": {"notes": ["Part of Tl 6p lies far down, among the s bands, which pull its lower mark down to −15.1 eV, and can pull its centre too, which comes out at −5.43 eV, so neither is given as a value.", "The remaining notes are on the crystal's structure and ground state.", "The crystal's relaxation began in space group C2/c with 16 atoms in the primitive cell, and didn't keep that symmetry.", "The magnetic order is undecided, since a start with parallel spins from this structure ends lower.", "Against the structure on which the magnetic orders were first compared, the lowest one's relaxation strains the crystal by up to 4.2% and shifts atoms by up to 1.20 Å.", "Relaxed from the crystal's structure, a start with parallel spins ends as low or lower, so the magnetic order is in doubt.", "The electrons with a U may settle in several states, and this is the lowest that a search found in this cell.", "The ground state's band edges weren't searched for again with spin–orbit coupling, so its gap with that may be too wide."]}, "run_times": {"this_property": ["Our DFT code, r²SCAN+U+rVV10 single point with density of states (32 atoms, 60 k-points, 280-point k-mesh for the density of states, spin-polarised): 14 min on 16 vCPUs (Intel Xeon)."]}}